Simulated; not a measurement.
{"material": "amorphous SiO₂/largely crystalline HfO₂ with an oxide layer of 75% Ba and 25% Cs", "family": "dipole layers between amorphous silica and largely crystalline hafnia", "design": {"dopant": "Ba", "codopant": "Cs", "share": 25}, "added_cations_1e14_per_cm2": {"Ba": 5.44, "Cs": 1.81}, "method": "Learned potentials made this structure. NEP89 quenched the two films, and PET-MAD relaxed them, and then, with every mass set to 25 u, melted the middle of the stack at 5000 K, held it at 3200 K for 4.5 ps, cooled it to 1400 K in 9 ps and then to 100 K, and relaxed it. r²SCAN at 500 eV (PAW, Γ point, dipole correction) then relaxed it for up to 12 steps, towards 0.12 eV/Å. Atoms tagged 0 stayed where the potentials put them, and those tagged 2 moved as one body. The undoped stacks' and crystalline oxides' values were calculated beforehand in the DFT code, with the same PAW files. A threshold shift is the vacuum step of a blank, which is the same stack with a layer of HfO₂, less this stack's.", "check_against_measurements": "This method missed its check: for six elements, differences between mean shifts were 0.32 V off, where 0.25 was allowed and predicting no change gives 0.44. That supports a large change's direction, and not its size. The other quantities are unchecked. No measured shift was compared for Ba. No measured shift was compared for Cs.", "limits": "There is no silicon channel, gate metal or fixed charge, and the layer was put at the interface by hand. The potentials have no explicit long-range electrostatics. PET-MAD's energies favour large dipoles more than r²SCAN's do, so it probably exaggerates differences between layers. The slab's free faces can set its gap. The melt's height is fixed by an assumed volume for each oxide, which the added thickness mostly repeats.", "note": "This is one small glass. Its step scatters from glass to glass by 0.6 to 1.2 V, depending on the layer, so only the mean of many is a prediction. A state's shares are as the DFT code divides it among the atoms, and another division would give other shares.", "zero_of_the_shifts": "The blank only adds HfO₂ to HfO₂, which should shift nothing, yet its vacuum step lies 0.26 ± 0.05 V from that of the stack with no layer, for an unknown cause. So the zero of these shifts is unsure by about that much, and those from the blank were mostly more negative than the measured ones.", "threshold_shift_of_all_cells_V": {"mean": -1.542, "standard_error": 0.089, "cells": 127, "mean_from_the_stack_with_no_layer": -1.273}, "r2SCAN": {"vacuum_step_hafnia_less_silica_eV": 0.491, "slab_gap_eV": 3.128, "highest_filled_state_shares": {"O": 0.91, "Si": 0.0, "Hf": 0.05, "Ba": 0.02, "Cs": 0.02}, "lowest_empty_state_shares": {"O": 0.68, "Si": 0.3, "Hf": 0.0, "Ba": 0.01, "Cs": 0.01}, "threshold_shift_V": -2.494, "largest_force_left_eV_per_angstrom": 0.082, "dopants": {"Ba": {"effective_coordination_number": 4.95, "oxygen_bond_angstrom": 2.64, "share_of_its_oxygens_on_Si": 0.46, "share_of_its_oxygens_on_Hf": 0.54}, "Cs": {"effective_coordination_number": 5.09, "oxygen_bond_angstrom": 2.913, "share_of_its_oxygens_on_Si": 0.45, "share_of_its_oxygens_on_Hf": 0.55}}, "Si_O_Si_bridges": 45, "oxygens_on_one_Si": 6, "O_O_bonds": 0}, "structure_from_the_learned_potentials": {"cell_angstrom": [10.5, 10.5, 31.0], "elements": "O O Si O Si Si Si O O O O Si O O O O O O O Si O Si O Si O Si Si O O Si O Si O O O O O Si O O Si O Si Si O O Si O O O O Si Si O O O Si O Si O O O O O O O O Si O Si Si O Hf O O Hf O Hf O O Hf O Hf O O O O O Hf Hf O O Hf O O O O Hf O O Hf O O O O O O O Hf Hf O O O O Hf O Hf O Hf Hf O O Hf Hf Hf O O Hf O O Hf O Hf O O O O Hf O Hf O O O O Ba Ba Ba Ba Cs Ba O Ba O O Cs O O O O", "tags": "011100011011011010010101011011011011110001000101111110110001100010011101221111111222212112211211212112111122122121222221122211212222211122112121111111111111111", "positions_angstrom": [[1.367, 3.552, 9.475], [10.186, 2.781, 11.388], [6.75, 5.09, 9.973], [4.615, 3.809, 12.053], [2.68, 0.043, 7.68], [1.785, 3.06, 7.979], [7.221, 2.867, 6.364], [6.366, 0.571, 13.968], [7.32, 9.435, 12.059], [1.906, 1.447, 7.912], [5.686, 0.703, 11.402], [5.086, 0.652, 12.949], [5.672, 4.278, 9.067], [5.479, 7.811, 13.026], [8.933, 9.038, 14.229], [3.459, 10.0, 9.026], [4.13, 1.858, 13.478], [0.466, 3.497, 7.054], [2.461, 7.602, 9.006], [1.541, 7.713, 14.036], [6.526, 1.433, 5.962], [8.459, 8.554, 12.817], [8.234, 2.994, 7.716], [7.106, 0.001, 10.874], [9.153, 5.465, 6.986], [6.372, 6.648, 12.458], [9.534, 1.388, 11.822], [6.089, 9.77, 7.196], [8.274, 1.112, 10.863], [7.567, 1.662, 14.226], [8.081, 5.749, 9.304], [0.33, 9.171, 11.408], [2.129, 5.213, 16.487], [5.876, 3.805, 6.577], [1.005, 6.16, 14.222], [2.827, 4.083, 14.144], [6.099, 6.303, 10.894], [1.081, 3.639, 11.046], [10.291, 7.312, 8.299], [7.688, 7.738, 7.774], [4.943, 3.433, 7.887], [0.144, 0.221, 11.868], [8.811, 6.591, 8.107], [9.366, 3.856, 6.834], [3.839, 0.305, 6.532], [3.721, 8.304, 11.161], [5.399, 0.698, 6.929], [2.233, 2.782, 11.852], [7.884, 7.012, 12.871], [6.18, 5.316, 13.356], [4.083, 9.921, 13.188], [1.572, 4.776, 15.056], [6.149, 3.94, 12.492], [5.242, 8.067, 8.986], [7.153, 4.05, 11.204], [8.956, 1.491, 13.35], [3.756, 8.474, 9.558], [8.5, 3.417, 5.444], [6.584, 8.789, 8.364], [6.872, 2.98, 13.543], [0.327, 3.757, 15.119], [1.533, 9.385, 7.383], [3.312, 3.668, 7.677], [7.314, 9.8, 9.413], [1.211, 8.501, 15.386], [0.505, 9.265, 9.776], [5.182, 1.82, 8.119], [4.009, 8.384, 12.744], [0.83, 5.076, 11.601], [3.363, 3.18, 12.913], [1.046, 8.33, 8.562], [1.271, 8.503, 12.58], [8.42, 9.658, 24.022], [4.922, 0.594, 25.549], [6.728, 6.646, 19.798], [1.395, 0.296, 19.925], [5.062, 0.884, 18.158], [4.934, 5.484, 19.96], [9.804, 1.372, 20.155], [10.324, 9.268, 19.784], [10.287, 2.833, 21.435], [10.167, 5.526, 23.74], [1.416, 4.407, 24.026], [3.17, 0.27, 23.737], [3.168, 5.517, 23.731], [1.42, 1.643, 21.556], [10.17, 0.275, 23.729], [8.697, 10.095, 17.842], [1.455, 5.495, 20.392], [6.67, 6.993, 25.122], [1.418, 0.592, 25.55], [6.605, 4.134, 19.846], [4.951, 0.271, 19.989], [1.415, 3.034, 25.5], [1.436, 6.88, 21.823], [1.436, 4.154, 21.948], [4.915, 3.036, 25.504], [8.357, 5.428, 20.022], [3.168, 2.992, 23.544], [4.901, 9.405, 21.87], [6.541, 2.883, 21.414], [8.417, 5.846, 25.556], [1.426, 9.425, 21.852], [10.316, 6.623, 19.832], [8.461, 6.87, 21.567], [1.152, 0.998, 18.047], [10.168, 8.249, 23.543], [6.669, 8.247, 23.539], [6.636, 8.023, 21.354], [10.17, 6.996, 25.128], [4.919, 5.844, 25.545], [4.86, 6.931, 21.451], [10.17, 2.999, 23.542], [10.389, 4.09, 19.888], [3.17, 6.991, 25.118], [3.169, 8.243, 23.535], [10.17, 1.742, 25.124], [6.671, 0.274, 23.732], [6.67, 1.74, 25.127], [3.186, 2.772, 21.421], [8.429, 3.885, 21.78], [8.42, 0.592, 25.55], [1.419, 9.657, 24.021], [3.169, 1.74, 25.128], [10.209, 8.044, 21.419], [4.897, 4.177, 21.859], [8.418, 8.288, 25.495], [3.156, 8.155, 21.368], [4.918, 8.285, 25.493], [8.421, 3.034, 25.497], [4.918, 4.402, 24.025], [6.67, 5.522, 23.734], [8.419, 4.409, 24.027], [3.159, 9.462, 19.774], [6.559, 9.325, 19.786], [8.453, 9.428, 21.762], [1.421, 8.286, 25.494], [4.92, 9.656, 24.021], [4.906, 1.658, 21.56], [8.424, 10.38, 19.783], [1.421, 5.845, 25.551], [3.144, 1.472, 19.857], [6.664, 2.995, 23.546], [8.666, 5.385, 18.072], [9.745, 7.654, 17.572], [3.253, 7.346, 17.322], [10.35, 0.194, 15.639], [9.457, 4.834, 13.096], [6.301, 9.568, 16.528], [3.305, 2.634, 17.669], [8.01, 1.816, 15.722], [9.696, 2.947, 17.658], [4.747, 5.607, 18.03], [9.497, 8.31, 11.589], [6.523, 4.484, 16.39], [3.105, 4.167, 19.919], [7.074, 1.342, 20.272], [3.163, 7.541, 13.83], [2.941, 6.746, 19.761]]}, "structure_after_r2SCAN": {"cell_angstrom": [10.5, 10.5, 31.0], "elements": "O O Si O Si Si Si O O O O Si O O O O O O O Si O Si O Si O Si Si O O Si O Si O O O O O Si O O Si O Si Si O O Si O O O O Si Si O O O Si O Si O O O O O O O O Si O Si Si O Hf O O Hf O Hf O O Hf O Hf O O O O O Hf Hf O O Hf O O O O Hf O O Hf O O O O O O O Hf Hf O O O O Hf O Hf O Hf Hf O O Hf Hf Hf O O Hf O O Hf O Hf O O O O Hf O Hf O O O O Ba Ba Ba Ba Cs Ba O Ba O O Cs O O O O", "tags": "011100011011011010010101011011011011110001000101111110110001100010011101221111111222212112211211212112111122122121222221122211212222211122112121111111111111111", "positions_angstrom": [[1.367, 3.552, 9.475], [10.17, 2.753, 11.34], [6.753, 5.097, 9.962], [4.621, 3.717, 11.882], [2.68, 0.043, 7.68], [1.785, 3.06, 7.979], [7.221, 2.867, 6.364], [6.369, 0.567, 13.995], [7.439, 9.433, 12.061], [1.906, 1.447, 7.912], [5.676, 0.62, 11.431], [5.086, 0.638, 12.988], [5.672, 4.278, 9.067], [5.544, 7.853, 12.98], [9.063, 8.899, 14.192], [3.459, 10.0, 9.026], [4.116, 1.862, 13.454], [0.466, 3.497, 7.054], [2.461, 7.602, 9.006], [1.594, 7.712, 13.903], [6.526, 1.433, 5.962], [8.525, 8.46, 12.792], [8.234, 2.994, 7.716], [7.112, -0.021, 10.888], [9.153, 5.465, 6.986], [6.364, 6.629, 12.422], [9.491, 1.375, 11.761], [6.089, 9.77, 7.196], [8.23, 1.138, 10.795], [7.554, 1.688, 14.189], [8.081, 5.749, 9.304], [0.32, 9.146, 11.385], [2.223, 5.4, 16.33], [5.876, 3.805, 6.577], [1.0, 6.195, 14.097], [2.968, 4.197, 14.019], [6.089, 6.315, 10.849], [1.048, 3.631, 11.043], [10.291, 7.312, 8.299], [7.688, 7.738, 7.774], [4.943, 3.433, 7.887], [0.076, 0.186, 11.84], [8.811, 6.591, 8.107], [9.366, 3.856, 6.834], [3.839, 0.305, 6.532], [3.77, 8.354, 11.146], [5.399, 0.698, 6.929], [2.196, 2.777, 11.851], [7.886, 6.94, 12.834], [6.072, 5.291, 13.265], [4.082, 9.905, 13.245], [1.699, 4.869, 14.935], [6.122, 3.916, 12.403], [5.242, 8.067, 8.986], [7.179, 4.062, 11.162], [8.906, 1.468, 13.27], [3.756, 8.474, 9.558], [8.5, 3.417, 5.444], [6.584, 8.789, 8.364], [6.817, 2.943, 13.438], [0.538, 3.75, 14.946], [1.533, 9.385, 7.383], [3.312, 3.668, 7.677], [7.314, 9.8, 9.413], [1.341, 8.578, 15.206], [0.505, 9.265, 9.776], [5.182, 1.82, 8.119], [4.057, 8.388, 12.725], [0.768, 5.067, 11.576], [3.389, 3.19, 12.833], [1.046, 8.33, 8.562], [1.349, 8.517, 12.469], [8.766, 9.899, 23.476], [5.268, 0.834, 25.003], [7.119, 6.873, 19.307], [1.733, 0.466, 19.478], [5.307, 0.87, 17.583], [5.242, 5.788, 19.412], [10.146, 1.56, 19.684], [10.663, 9.455, 19.266], [10.651, 3.042, 20.926], [10.513, 5.767, 23.194], [1.761, 4.648, 23.48], [3.516, 0.511, 23.191], [3.514, 5.758, 23.185], [1.78, 1.87, 21.04], [10.516, 0.516, 23.183], [9.017, 10.286, 17.355], [1.79, 5.682, 19.837], [7.015, 7.234, 24.576], [1.763, 0.833, 25.004], [6.882, 4.362, 19.266], [5.296, 0.464, 19.481], [1.761, 3.275, 24.954], [1.762, 7.088, 21.275], [1.8, 4.377, 21.394], [5.26, 3.276, 24.958], [8.698, 5.634, 19.543], [3.513, 3.232, 22.998], [5.227, 9.644, 21.312], [6.865, 3.13, 20.854], [8.762, 6.086, 25.01], [1.77, 9.654, 21.308], [10.622, 6.795, 19.316], [8.816, 7.074, 21.088], [1.485, 1.102, 17.55], [10.514, 8.49, 22.997], [7.014, 8.488, 22.993], [7.003, 8.24, 20.849], [10.515, 7.237, 24.582], [5.264, 6.085, 24.999], [5.224, 7.166, 20.935], [10.516, 3.24, 22.996], [10.754, 4.268, 19.366], [3.515, 7.231, 24.573], [3.514, 8.484, 22.989], [10.516, 1.983, 24.578], [7.016, 0.515, 23.186], [7.015, 1.981, 24.581], [3.55, 3.01, 20.87], [8.764, 4.116, 21.2], [8.766, 0.833, 25.004], [1.764, 9.898, 23.475], [3.515, 1.981, 24.582], [10.55, 8.233, 20.895], [5.233, 4.414, 21.315], [8.764, 8.528, 24.95], [3.494, 8.357, 20.86], [5.264, 8.526, 24.947], [8.766, 3.275, 24.952], [5.264, 4.643, 23.479], [7.015, 5.763, 23.188], [8.765, 4.65, 23.482], [3.466, 9.622, 19.235], [6.917, 9.532, 19.278], [8.793, 9.646, 21.23], [1.767, 8.527, 24.948], [5.266, 9.897, 23.475], [5.263, 1.896, 21.014], [8.757, 10.585, 19.288], [1.767, 6.086, 25.005], [3.489, 1.64, 19.355], [7.01, 3.236, 23.001], [8.958, 5.511, 17.566], [9.983, 7.747, 17.042], [3.406, 7.786, 16.978], [10.565, 0.363, 15.392], [9.45, 4.748, 13.168], [6.627, 9.223, 16.358], [3.538, 2.605, 17.106], [8.098, 1.996, 15.607], [9.87, 3.048, 17.339], [5.14, 6.234, 17.519], [9.544, 8.2, 11.549], [6.683, 4.582, 16.194], [3.478, 4.366, 19.321], [7.406, 1.582, 19.683], [3.206, 7.462, 13.715], [3.297, 6.933, 19.305]]}, "run_times": ["melt and quench of 2 cells with the learned potential PET-MAD, 64 runs (159 atoms): 1,975 to 6,452 s each on 4 vCPUs (AMD EPYC, Intel Xeon).", "r²SCAN relaxation, 127 runs (159 atoms): 155 to 1,009 s each on 16 vCPUs (AMD EPYC, Intel Xeon).", "HSE06 single point, 4 runs (159 atoms): 439 to 896 s each on 16 vCPUs (AMD EPYC, Intel Xeon).", "r²SCAN relaxation (159 atoms): 468 s on 16 vCPUs (AMD EPYC)."]}